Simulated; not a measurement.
{"formula": "V2CrRu", "space_group": "Fm-3m", "property": "magnetic ground state among collinear orders", "method": {"name": "r²SCAN", "program": "dft", "known_error": "On metals of V to Ni other than oxides and halides in our tests, it told rightly whether a magnet has a net moment or is an antiferromagnet in 82 of 96, made strong magnets' net moments 14% too large on average, and gave moments to 13 of 22 that have no magnetic order. Its competing phases and elements may have used any of our builds. Put on one zero, their energies agreed within 0.13 meV per atom in nine of ten, but about one magnetic run in fifty ended in another state."}, "notes": ["The moments are spins alone, and a site's is that within a sphere whose radius is about 0.4 of its atom's shortest bond.", "The polarisation is averaged over about 0.1 eV.", "Moments that are too large can reverse the polarisation's sign, as they do in iron.", "r²SCAN puts the magnetic metals Cr, Fe and Co too low in energy beside many of their compounds, so one that has been made can seem unstable, most of all where that element is among its competing phases.", "In our tests r²SCAN made most magnetic metals' net moments too large, a few by over half. A weak moment can be several times too large, and even a large one may not be real."], "caution": "Some of these results are doubtful; see the notes after them.", "values": {"magnetic_order": "ferrimagnetic", "kind_of_order_is_decided_in_this_method": true, "net_moment_μB_per_formula_unit": 0.01, "magnetisation_T": 0.002, "site_moments_μB": {"V": 1.04, "Cr": -1.76, "Ru": -0.46}, "spin_polarisation_at_fermi_level_percent": 63, "list_of_orders": [{"order": "the ground state's order (spins opposed in all of the Cr–V pairs at 2.57 Å)", "energy_meV_per_magnetic_atom": 0}, {"order": "no moments", "energy_meV_per_magnetic_atom": 37}]}, "structure": {"cell": {"a": 5.941}, "sites": [["V", "8c", 0.25, 0.25, 0.25], ["Cr", "4a", 0, 0, 0], ["Ru", "4b", 0.5, 0.5, 0.5]], "relaxed_in": "r²SCAN", "starting_structure": "a calculated one from the Open Quantum Materials Database"}, "ground_state": {"method": "r²SCAN", "program": "dft", "energy_above_hull_meV_per_atom": 26}, "notes_on_the_results": {"notes": ["By their coarse meshes of k-points, the list's energies can be several meV off.", "Another structure of this formula, one from OQMD in space group P4/mmm, lies 7 meV per atom below the crystal.", "Spins are opposed in all of the Cr–V pairs at 2.57 Å and in none of the V–V pairs at 2.97 Å.", "This is the lowest state found from 14 collinear starts. The list's distances and energies, per V or Cr atom, are from rougher runs with fewer k-points, on the structure relaxed from parallel spins. Some spins of a parallel start turned over by themselves, so there is no relaxed parallel state to compare with."]}}